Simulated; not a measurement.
{"formula": "Cs3BAs2", "space_group": "C2/c", "property": "Bader charges", "method": {"name": "r²SCAN+rVV10, with Bader's analysis of the density", "program": "our DFT code", "known_error": "In our tests on over 100 crystals, our DFT code's and VASP's mean charges of an element differed by 0.01 e in the median, and by about 0.3 e at most, in perchlorates, where our DFT code's match a calculation with all the electrons."}, "notes": ["A Bader charge is not an oxidation state: in a salt it's usually smaller, and in an alloy it also counts how the atoms share the space.", "Our own script averages the atoms' charges, and gives any maximum of the density on a bond between two like atoms of a non-metal or metalloid to those atoms.", "The remaining notes are on the crystal's structure and ground state.", "The gap in r²SCAN+rVV10 is typically 20 to 30% too narrow, by our tests."], "structure": {"cell": {"a": 9.971, "b": 9.782, "c": 10.051, "beta": 110.31}, "sites": [["Cs", "4e", 0, 0.1546, 0.25], ["Cs", "8f", 0.2035, 0.4476, 0.9826], ["B", "4e", 0, 0.787, 0.25], ["As", "8f", 0.122, 0.2152, 0.645]], "relaxed_in": "r²SCAN+rVV10", "starting_structure": "a calculated one from the Materials Project"}, "values": {"mean_charges_e": {"Cs": 0.74, "B": -0.27, "As": -0.97}, "mean_basin_volumes_Å3": {"Cs": 40.4, "B": 15.7, "As": 45.0}}, "ground_state": {"method": "r²SCAN+rVV10", "program": "our DFT code", "energy_above_hull_meV_per_atom": 0, "magnetic_order": "none"}, "run_times": {"this_property": ["Our DFT code, r²SCAN+rVV10 single point with Bader charges (12 atoms, 96 k-points): 14 s on 16 vCPUs (AMD EPYC)."]}}